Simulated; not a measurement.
{"formula": "NbFeRh2", "space_group": "P4/mmm", "property": "Bader charges", "method": {"name": "r²SCAN, with Bader's analysis of the density", "program": "our DFT code", "known_error": "In our tests on over 100 crystals, our DFT code's and VASP's mean charges of an element differed by 0.01 e in the median, and by about 0.3 e at most, in perchlorates, where our DFT code's match a calculation with all the electrons."}, "notes": ["A Bader charge is not an oxidation state: in a salt it's usually smaller, and in an alloy it also counts how the atoms share the space.", "Our own script averages the atoms' charges, and gives any maximum of the density on a bond between two like atoms of a non-metal or metalloid to those atoms.", "Electrons between the atoms, as in an electride, count as an atom's unless the density has a maximum there.", "The remaining notes are on the crystal's structure and ground state.", "r²SCAN puts the magnetic metals Cr, Fe and Co too low in energy beside many of their compounds, so one that has been made can seem unstable, most of all where that element is among its competing phases.", "r²SCAN can give a metal moments that are too large, or that the real one lacks, and can choose the wrong order."], "structure": {"cell": {"a": 3.931, "c": 3.689}, "sites": [["Nb", "1a", 0, 0, 0], ["Fe", "1c", 0.5, 0.5, 0], ["Rh", "2e", 0, 0.5, 0.5]], "relaxed_in": "r²SCAN", "starting_structure": "a calculated one from the Alexandria database"}, "values": {"mean_charges_e": {"Nb": 1.35, "Fe": 0.3, "Rh": -0.83}, "mean_basin_volumes_Å3": {"Nb": 12.5, "Fe": 11.4, "Rh": 16.6}}, "ground_state": {"method": "r²SCAN", "program": "our DFT code", "energy_above_hull_meV_per_atom": 9, "magnetic_order": "ferromagnetic"}, "run_times": {"this_property": ["Our DFT code, r²SCAN single point with Bader charges (4 atoms, 3,744 k-points, spin-polarised): 83 s on 4 vCPUs (AMD EPYC)."]}}